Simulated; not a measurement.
{"formula": "Ra2PoO", "space_group": "P4/nmm", "property": "spin–orbit splittings at the band edges", "method": {"name": "r²SCAN with spin–orbit coupling", "program": "dft", "known_error": "In our tests on 11 semiconductors with no atom heavier than tellurium, r²SCAN's split-off energies were typically 5% under the measured ones (in Carrier and Wei, arXiv:cond-mat/0403409), while its gaps are usually too narrow, and its spin splittings have had only one test against measurement (Sakano et al., arXiv:1205.3005)."}, "notes": ["The bands, and so the gap, were made self-consistent with spin–orbit coupling, with no atom moved.", "The crystal has an inversion, which with time reversal keeps every level twofold, so no band's spins are split.", "Coordinates of k are in the reciprocal axes of the conventional cell.", "The remaining notes are on the crystal's structure and ground state.", "Nearly all the compounds of Po and Ra from which the hull is built are copies of like elements' compounds, so a missing competing phase is likelier than usual.", "Without spin–orbit coupling, the gap in r²SCAN+rVV10 of a compound of Pb, Bi or Po can be far wider than the real one, as it is in PbTe and Bi₂Te₃.", "With spin–orbit coupling a gap in r²SCAN+rVV10 is usually too narrow, so it needn't be nearer the real one than the gap without."], "structure": {"origin_choice": 2, "cell": {"a": 5.239, "c": 10.386}, "sites": [["Ra", "2a", 0.75, 0.25, 0], ["Ra", "2c", 0.25, 0.25, 0.3315], ["Po", "2c", 0.25, 0.25, 0.704], ["O", "2c", 0.25, 0.25, 0.0891]], "relaxed_in": "r²SCAN+rVV10", "starting_structure": "a guess, made by putting other elements into another crystal's structure, with its cell estimated from like compounds, by learned potentials and a fit to DFT's volumes"}, "values": {"r²SCAN_gap_without_the_coupling_eV": 2.15, "r²SCAN_gap_with_the_coupling_eV": 1.57, "valence_top_at": "near k = (0, 0, 0.24)", "conduction_bottom_at": "Γ", "valence_spin_splitting_meV": 0, "valence_spin_splitting_coefficient_α_eV_Å": 0, "conduction_spin_splitting_meV": 0, "conduction_spin_splitting_coefficient_α_eV_Å": 0}, "ground_state": {"method": "r²SCAN+rVV10", "program": "dft", "energy_above_hull_meV_per_atom": 0, "magnetic_order": "none"}, "notes_on_the_results": {"notes": ["Without the coupling, neither edge is a threefold level that lies clear of the other bands, so no split-off energy is given."]}, "run_times": {"this_property": ["r²SCAN single point, 2 runs (8 atoms): 12 s (36 k-points) and 27 s (128 k-points) on 4 vCPUs (Intel Xeon).", "r²SCAN single point with band energies, 2 runs (8 atoms, 36 k-points): 15 s (bands at 3 k-points) and 32 s (bands at 43 k-points) on 4 vCPUs (Intel Xeon).", "r²SCAN+SOC single point with band energies (8 atoms, 36 k-points, with a search for the band edges over many further k-points): 2.6 min on 16 vCPUs (Intel Xeon).", "Together these used 48 vCPU-minutes."]}}